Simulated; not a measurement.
{"formula": "TiO(SeO4)", "space_group": "C2/c", "property": "electric field gradients and quadrupole couplings", "method": {"name": "r²SCAN", "program": "dft", "known_error": "In our tests on 74 crystals, 83 quadrupole couplings of various elements lay typically 10% from the measured ones, and within 25% four times in five, though small ones can be far off."}, "notes": ["The gradients are for atoms at rest. Vzz is the tensor's principal value of largest size. A coupling is the size of eQVzz/h, for the isotope's tabulated quadrupole moment Q (Stone, IAEA, INDC(NDS)-0833, 2021). A site's number counts its element's sites in the structure's order.", "The remaining notes are on the crystal's structure and ground state.", "In a wide-gap oxide of Ti, V, Nb, Ta, Mo or W, the gap in r²SCAN is typically 0 to 15% below the measured edge of absorption, by our tests."], "caution": "Some of these results are doubtful; see the notes after them.", "structure": {"cell": {"a": 5.321, "b": 14.18, "c": 9.767, "beta": 90.97}, "sites": [["Ti", "4c", 0.25, 0.25, 0], ["Ti", "4e", 0, 0.5926, 0.25], ["Se", "8f", 0.2482, 0.1091, 0.5647], ["O", "8f", 0.0346, 0.1513, 0.9112], ["O", "8f", 0.0477, 0.3041, 0.4055], ["O", "8f", 0.1856, 0.3283, 0.8498], ["O", "8f", 0.2173, 0.4756, 0.3269], ["O", "8f", 0.2361, 0.4303, 0.5938]], "relaxed_in": "r²SCAN", "starting_structure": "a guess, made by putting other elements into another crystal's structure, and relaxing or resizing it with learned potentials"}, "values": {"sites": {"Ti1": {"Vzz_1e21_V_per_m2": -10.4, "asymmetry": 0.15, "Vzz_axis": "towards a neighbouring O", "isotope": "49Ti", "quadrupole_coupling_size_MHz": 62.4, "highest_NQR_line_MHz": 13.3}, "Ti2": {"Vzz_1e21_V_per_m2": 4.82, "asymmetry": 0.86, "Vzz_axis": "at 82° to its shortest bond (to O)", "isotope": "49Ti", "quadrupole_coupling_size_MHz": 28.8, "highest_NQR_line_MHz": 5.67}, "Se": {"Vzz_1e21_V_per_m2": -4.33, "asymmetry": 0.84}, "O1": {"Vzz_1e21_V_per_m2": 17.6, "asymmetry": 0.16, "isotope": "17O", "quadrupole_coupling_size_MHz": 10.9, "highest_NQR_line_MHz": 3.24}, "O2": {"Vzz_1e21_V_per_m2": 17.1, "asymmetry": 0.06, "isotope": "17O", "quadrupole_coupling_size_MHz": 10.6, "highest_NQR_line_MHz": 3.17}, "O3": {"Vzz_1e21_V_per_m2": -1.85, "asymmetry": 0.34, "isotope": "17O", "quadrupole_coupling_size_MHz": 1.15, "highest_NQR_line_MHz": 0.337}, "O4": {"Vzz_1e21_V_per_m2": 18.6, "asymmetry": 0.05, "isotope": "17O", "quadrupole_coupling_size_MHz": 11.5, "highest_NQR_line_MHz": 3.45}, "O5": {"Vzz_1e21_V_per_m2": 17.2, "asymmetry": 0.13, "isotope": "17O", "quadrupole_coupling_size_MHz": 10.7, "highest_NQR_line_MHz": 3.19}}}, "ground_state": {"method": "r²SCAN", "program": "dft", "energy_above_hull_meV_per_atom": 19, "magnetic_order": "none"}, "notes_on_the_results": {"notes": ["Where the asymmetry is near 1, Vzz's sign and axis say little.", "The remaining notes are on the crystal's structure and ground state.", "An estimate puts this formula's other structure higher. It rests on a stored DFT result in the DFT code's r²SCAN+rVV10, shifted by a fit to the scale of the DFT code's r²SCAN. Only the shift depends on a structure that a learned potential relaxed."]}, "run_times": {"this_property": ["r²SCAN single point with electric field gradients (28 atoms, 108 k-points): 16 s on 16 vCPUs (AMD EPYC)."]}}